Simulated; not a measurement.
{"formula": "ScAl2Ge2", "space_group": "P-3m1", "property": "orbital make-up of the electronic states", "method": {"name": "r²SCAN, with Löwdin's projections of the states", "program": "our DFT code", "known_error": "In our tests on 61 crystals, our DFT code and VASP agreed within 0.05 eV on a centre and 1 point on a share nine times in ten, but another choice of orbitals often changes a share by 10 to 60% of itself, and typically moves a centre by 0.1 eV, or by 0.3 for an early metal's d and 0.7 for a metal's p."}, "notes": ["Our DFT code projects the states on free atoms' orbitals, made orthogonal by Löwdin's method, and our own script averages over energy, so counts and shares are approximate.", "A shell's centre is the mean energy of the middle 80% of its filled states, over all its element's atoms, and its marks are the means around their 10% and 90% points. Its count includes its share of the bonds, so a formally empty shell has one too.", "Energies are from the Fermi level, and states are counted down to −17 eV. A shell may have gaps between its marks, so its centre is a mean and needn't be a level. Weight in a distant band can pull a mark far out, and the centre too.", "Densities of states are of both spins, and are converged to about 5%, except beside narrow peaks and in dips. Those at the Fermi level are averaged over about 0.1 eV, so beside a steep edge they take in its tail.", "The rest of the states lies in shells that aren't named, such as most elements' outer s, or in no orbital, as between the atoms. Most metals' empty p shells aren't projected on, so their neighbours' counts and shares take in part of that weight.", "The d shell of Sc is wide enough to take in part of the neighbours' states, so its weight in the filled states and at the Fermi level can be too high."], "structure": {"cell": {"a": 4.163, "c": 6.385}, "sites": [["Sc", "1a", 0, 0, 0], ["Al", "2d", "1/3", "2/3", 0.3525], ["Ge", "2d", "1/3", "2/3", 0.7545]], "relaxed_in": "r²SCAN", "starting_structure": "a calculated one, made by putting other elements into a structure from the Materials Project or the Crystallography Open Database and relaxing it with the learned potential PET-OMat"}, "values": {"filled_shells": {"Sc 3d": {"electrons_per_atom": 1.9, "centre_eV": -2.55, "lower_mark_eV": -6.9, "upper_mark_eV": -0.3}, "Al 3p": {"electrons_per_atom": 1.9, "centre_eV": -5.46, "lower_mark_eV": -10.7, "upper_mark_eV": -2.0}, "Ge 4s": {"electrons_per_atom": 1.3, "centre_eV": -9.72, "lower_mark_eV": -11.6, "upper_mark_eV": -4.7}, "Ge 4p": {"electrons_per_atom": 3.3, "centre_eV": -3.84, "lower_mark_eV": -6.6, "upper_mark_eV": -1.8}}, "states_at_the_fermi_level_per_eV_per_atom": 0.36, "mean_states_per_eV_per_atom_in_ranges_from_the_fermi_level": {"−1.5 to 0 eV": 0.19, "−0.3 to 0 eV": 0.28, "0 to 0.3 eV": 0.44, "0 to 1.5 eV": 0.7}, "shares_at_the_fermi_level_percent": {"Sc 3d": 55, "Al 3p": 14, "Ge 4p": 10, "Ge 4s": 4, "the rest": 17}, "states_at_the_fermi_level_per_eV_per_atom_of_its_element": {"Sc 3d": 0.99, "Al 3p": 0.13, "Ge 4s": 0.033, "Ge 4p": 0.085}}, "ground_state": {"method": "r²SCAN", "program": "our DFT code", "energy_above_hull_meV_per_atom": 13, "magnetic_order": "none"}, "notes_on_the_results": {"notes": ["Within 1.5 eV of the Fermi level the density of states, per eV and atom and averaged over about 0.1 eV, is highest (1.34) at the upper end of that range. Within 1.5 eV of the Fermi level it is lowest (0.11) at −1.20 eV."]}, "run_times": {"this_property": ["Our DFT code, r²SCAN single point with density of states (5 atoms, 600 k-points, 3,564-point k-mesh for the density of states): 23 s on 4 vCPUs (AMD EPYC)."]}}